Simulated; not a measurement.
{"formula": "CuNiI4", "space_group": "C2", "property": "effective masses", "method": {"name": "r²SCAN+U+rVV10 without spin–orbit coupling or phonons, as the bare bands' conductivity masses, averaged over each edge's carriers at 300 K", "program": "The DFT code and BoltzTraP2 26.3.1"}, "notes": ["A carrier's mass is the harmonic mean over directions.", "The distance to the next band is the least at one k-point, among the states within 0.1 eV of the edge.", "The masses are averaged over magnetic domains.", "The moments are held in their order, which a real crystal may have lost at 300 K. Another order, even of nearly the same energy, can halve or double a heavy mass.", "These masses can depend strongly on the U, and with the same U two codes differed by a quarter in one of our tests. Real carriers in such a crystal may hop as small polarons, which are left out.", "The remaining notes are on the crystal's structure and ground state.", "r²SCAN binds monovalent Cu in halides too weakly against divalent Cu and the metal, by 0.3 to 0.5 eV for each Cu atom in our tests against measurement. So it makes the real CuCl, CuBr and CuI unstable, and halides with less Cu too stable.", "The ground state's two gaps alone don't show whether spin–orbit coupling has inverted the bands.", "With spin–orbit coupling a gap in r²SCAN+U+rVV10 is usually too narrow, unless the bands are inverted, so it needn't be nearer the real one than the gap without.", "r²SCAN+U+rVV10 can choose the wrong magnetic order, or give one to a crystal that really has none.", "With a U, an order of the d orbitals can distort a crystal far more than it really does."], "caution": "Some of these results are doubtful; see the notes after them.", "structure": {"cell": {"a": 9.218, "b": 8.706, "c": 6.788, "beta": 131.17}, "sites": [["Cu", "2a", 0, 0, 0], ["Ni", "2b", 0, 0.2716, 0.5], ["I", "4c", 0.2176, 0.1002, 0.4715], ["I", "4c", 0.2432, 0.3615, 0.9791]], "relaxed_in": "r²SCAN+U+rVV10 (U = 2.4 eV on Ni)", "starting_structure": "a calculated one from the Alexandria database"}, "values": {"electron_mass_mₑ": 4.6, "electron_masses_by_direction_mₑ": {"along b": 3.2, "at 5° from c": 4.5, "at 5° from the normal to the bc plane": 7.9}, "electron_density_of_states_mass_mₑ": 5.4, "effective_density_of_conduction_states_at_300_K_per_cm3": 3.1e+20, "distance_to_the_next_conduction_band_of_its_spin_eV": 0.92, "hole_mass_mₑ": 1.9, "hole_masses_by_direction_mₑ": {"along c": 0.93, "along b": 3.2, "normal to the bc plane": 5.0}, "hole_density_of_states_mass_mₑ": 2.4, "effective_density_of_valence_states_at_300_K_per_cm3": 9.2e+19, "distance_to_the_next_valence_band_of_its_spin_eV": 0.02}, "ground_state": {"method": "r²SCAN+U+rVV10", "program": "dft", "energy_above_hull_meV_per_atom": 112, "magnetic_order": "antiferromagnetic", "kind_of_order_is_decided_in_this_method": false}, "notes_on_the_results": {"notes": ["Spin–orbit coupling, which is left out, takes much of r²SCAN+U+rVV10's gap, so the real masses may be far from these, and even several times lighter.", "The gap of these bands, 0.29 eV, is well under HSE06's, 1.01, but HSE06 can overstate the gaps of such compounds, so either may be the nearer.", "The real crystal may be a metal, without these band edges.", "The magnetic cell is twice as large as the crystal's primitive cell. That folds the bands, so the next band can be the same one, brought from another wavevector.", "The remaining notes are on the crystal's structure and ground state.", "The crystal's relaxation began in space group I-4 with 6 atoms in the primitive cell, and didn't keep that symmetry.", "The magnetic order is undecided, since the orders that were compared may have ended in different structures or states.", "The crystal has moments on Cu, which has no U, and in our tests on such compounds so narrow a gap in r²SCAN+U+rVV10 was typically a seventh of HSE06's."], "on_the_method": {"known_error": "We have no test on magnets or on bands as narrow as its electrons', whose masses depend strongly on the functional and the U, and whose real carriers often hop as small polarons."}}, "run_times": {"this_property": ["r²SCAN+U+rVV10 single point with band energies, 6 runs (12 atoms, 224 k-points, spin-polarised): from 85 s (bands at 1 k-point) to 6.4 min (bands at 320 k-points) on 16 vCPUs (Intel Xeon), summing to 24 min.", "BoltzTraP2, band interpolation and Boltzmann transport (12 atoms, 12 bands, 609 irreducible k-points): 8 s on 4 vCPUs (Intel Xeon).", "Together these used 6.4 vCPU-hours."]}}